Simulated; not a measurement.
{"formula": "NH4BeCl3", "space_group": "P1", "property": "refractive index and optical absorption", "method": {"name": "r²SCAN+rVV10 by independent particles, moved to HSE06's gap, without excitons, local fields, phonons or spin–orbit coupling", "program": "dft", "known_error": "In our tests on 54 crystals with direct gaps over 1.2 eV, it missed the refractive index measured below the gap by 3% on average, while Abbe numbers were about a quarter too high, and absorption near the edge was often only half the measured."}, "notes": ["Local fields would lower the index and the absorption most for light polarised perpendicular to its chains.", "The onsets rest on HSE06's gap, which is too narrow in such halides, and leave out excitons, which lower a real edge and so take back part of that error. In our tests on five, that gap lay from 1.5 eV under the measured edge of absorption to 0.3 above it.", "The remaining notes are on the crystal's structure and ground state.", "The gap in r²SCAN+rVV10 is typically 20 to 30% too narrow, by our tests."], "caution": "The crystal's structure or ground state is in some doubt; see the notes after the results.", "values": {"refractive_index_at_long_wavelengths": 1.66, "electronic_permittivity": 2.75, "refractive_index_at_589_nm": 1.68, "refractive_index_at_589_nm_by_polarisation": {"at 34° from b": 1.67, "at 52° from a": 1.68, "at 40° from a": 1.69}, "birefringence_at_long_wavelengths": 0.017, "birefringence_at_589_nm": 0.017, "abbe_number": 55, "onset_of_direct_absorption_at_1_per_μm_eV": 6.87, "onset_above_band_gap_eV": 0.2, "onset_of_direct_absorption_at_10_per_μm_eV": 7.8, "direct_absorption_at_589_nm_per_μm": 0, "efficiency_of_an_ideal_solar_cell_0.5_μm_thick_by_direct_absorption_percent": 0.0}, "structure": {"cell": {"a": 5.727, "b": 7.334, "c": 11.663, "alpha": 89.32, "beta": 87.02, "gamma": 89.42}, "sites": [["N", "1a", 0, 0, 0], ["N", "1a", -0.1045, 0.4741, 0.4881], ["N", "1a", 0.4567, 0.9618, 0.2712], ["N", "1a", 0.4401, 0.488, 0.7872], ["H", "1a", -0.0155, 0.9306, 0.0771], ["H", "1a", 0.1449, 0.0805, -0.0003], ["H", "1a", 0.3152, 1.0477, 0.2772], ["H", "1a", 0.0294, 0.5664, 0.4847], ["H", "1a", -0.0984, 0.3983, 0.4141], ["H", "1a", 0.4335, 0.8614, 0.3327], ["H", "1a", 0.606, 1.0349, 0.2842], ["H", "1a", 0.4309, 0.5781, 0.7197], ["H", "1a", 0.4695, 0.9043, 0.1913], ["H", "1a", 0.4289, 0.5605, 0.8626], ["H", "1a", 0.3032, 0.3987, 0.7853], ["H", "1a", 0.5954, 0.4159, 0.782], ["H", "1a", 0.852, 0.0789, -0.0095], ["H", "1a", 0.9141, 0.3874, 0.5568], ["H", "1a", 0.7383, 0.5431, 0.4957], ["H", "1a", 1.0174, -0.092, 0.9338], ["Be", "1a", -0.1649, 0.989, 0.7083], ["Be", "1a", 0.2053, 0.6079, 0.135], ["Be", "1a", 0.4928, 0.9796, 0.5655], ["Be", "1a", 0.7065, 0.3555, 0.1399], ["Cl", "1a", 0.4174, 0.7424, 0.0211], ["Cl", "1a", 0.4443, 0.4813, 0.2392], ["Cl", "1a", 0.3714, 0.2032, 0.4956], ["Cl", "1a", 0.4762, 0.9924, 0.7416], ["Cl", "1a", 0.3895, 0.7275, 0.5176], ["Cl", "1a", 0.5265, 0.2141, 0.0275], ["Cl", "1a", 0.8939, 0.2181, 0.2554], ["Cl", "1a", 0.9699, 0.4763, 0.0364], ["Cl", "1a", 0.8522, 0.9734, 0.5324], ["Cl", "1a", 0.9441, 0.2375, 0.7553], ["Cl", "1a", 0.9562, 0.7601, 0.7758], ["Cl", "1a", 0.9987, 0.7536, 0.2432]], "relaxed_in": "r²SCAN+rVV10", "starting_structure": "a calculated one from the Alexandria database"}, "ground_state": {"method": "r²SCAN+rVV10", "program": "dft", "energy_above_hull_meV_per_atom": 13, "magnetic_order": "none"}, "notes_on_the_results": {"notes": ["Every transition is moved up by 0.84 eV, which makes the least direct gap 6.71 eV, as in HSE06. The band gap in HSE06 is 6.66 eV, and without phonons nothing is absorbed between the two.", "The transition across r²SCAN+rVV10's least direct gap, at Γ, is weak: its Kane energy 2|p|²/m is 0.98 eV, as a mean over polarisations. The first transition at that point whose mean Kane energy is 1 eV or more lies 0.35 eV higher.", "Some polarisation reaches 1 per μm at 6.75 eV, and at 7.03 eV all of them do, a spread of 0.28 eV. The first polarisation lies at 25° from a and the last at 8° from c, 81° apart.", "Up to 14 eV, the mean ε₂, smoothed by 0.1 eV, has a peak of 5.2 at 11.0 eV.", "The remaining notes are on the crystal's structure and ground state.", "The crystal's relaxation moved far from the starting structure."]}, "run_times": {"this_property": ["HSE06 single point with band energies (36 atoms, 12 k-points, bands at 5 k-points): 54 s on 16 vCPUs (Intel Xeon).", "r²SCAN+rVV10 single point with independent-particle optics (36 atoms, 36 k-points, 18-point k-mesh for the optics, 177 bands, k·p interpolation between the k-points): 38 s on 16 vCPUs (Intel Xeon).", "r²SCAN+rVV10 single point with independent-particle optics (36 atoms, 36 k-points, 1 k-point for the optics, 73 empty bands): 42 s on 16 vCPUs (Intel Xeon).", "Together these used 36 vCPU-minutes."]}}